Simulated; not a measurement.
{"formula": "Er3Au3Sb4", "space_group": "I-43d", "property": "relaxed structure and formation energy", "method": {"name": "r²SCAN", "program": "our DFT code", "known_error": "On compounds of trivalent lanthanides with 4f in the core in our tests, it missed measured volumes by 1.5% and five formation enthalpies by 0.1 eV per atom on average. Its competing phases and elements may have used one too. Put on one zero, their energies agreed within 0.13 meV per atom in nine of ten, but about one magnetic run in fifty ended in another state."}, "notes": ["A learned potential took the relaxation's first steps, and DFT finished it. No distortion of lower symmetry was looked for, except any that an order of spins or orbitals brings, so the crystal may be unstable against one.", "The values with spin–orbit coupling rest on a further run, with no atom moved. All the others leave it out.", "The hull is built from a list of measured and predicted phases of these elements, in the same method. Most of those were relaxed by a learned potential and then loosely by DFT, which in a few left the potential's cell as it was.", "Our list of phases has no other structure of this formula, so none was compared.", "Er is calculated as trivalent, with its 4f electrons held in the core, so their moment and levels are left out. Its PAW file is pslibrary's, regenerated with an added f projector that was set by agreement with VASP.", "Holding 4f in the core leaves false steps in formation energy from one lanthanide to the next. The energy above the hull mostly cancels these steps. A frozen 4f shell overstates the lanthanides' contraction. In our r²SCAN tests against measured cells, insulators' volumes were typically 2% too large with Pr or Nd and 1 to 2% too small with Dy to Tm, against 0.5% too large with Y, La or Lu.", "With spin–orbit coupling a gap in r²SCAN is usually too narrow, so it needn't be nearer the real one than the gap without.", "Its values with spin–orbit coupling are our DFT code's without it, plus the changes that VASP finds in r²SCAN, since our DFT code can't add it with our PAW files that hold 4f electrons in the core."], "caution": "Some of these results are doubtful; see the notes after them.", "structure": {"cell": {"a": 9.832}, "sites": [["Er", "12a", 0.375, 0, 0.25], ["Au", "12b", 0.875, 0, 0.25], ["Sb", "16c", 0.0881, 0.0881, 0.0881]], "relaxed_in": "r²SCAN", "before_relaxation": {"source": "a calculated one from the Materials Project", "space_group": "I-43d", "cell": {"a": 9.909}, "sites": [["Er", "12a", 0.375, 0, 0.25], ["Au", "12b", 0.875, 0, 0.25], ["Sb", "16c", 0.0878, 0.0878, 0.0878]]}}, "values": {"formation_energy_eV_per_atom": -0.899, "energy_above_hull_meV_per_atom": 0, "band_gap_eV": 0.79, "gap_is_direct": false, "least_direct_gap_eV": 0.94, "density_g_per_cm3": 11.04, "volume_Å3_per_atom": 23.76, "magnetic_order_without_4f_moments": "none", "formation_energy_with_spin_orbit_eV_per_atom": -0.895, "band_gap_with_spin_orbit_eV": 0.68, "least_direct_gap_with_spin_orbit_eV": 0.81, "dimensions_of_bonding": 3, "is_polar": false, "nearest_neighbours_Å": {"Au–Sb": 2.77, "Er–Au": 3.01}, "neighbours": {"Er": "4 Au at 3.01 Å and 8 Sb (4 at 3.35 and 4 at 3.45 Å)", "Au": "4 Sb at 2.77 Å and 4 Er at 3.01 Å", "Sb": "3 Au at 2.77 Å and 6 Er (3 at 3.35 and 3 at 3.45 Å)"}, "shortest_distances_of_other_pairs_Å": {"Sb–Sb": 3.62}, "lowest_mixture_of_other_formulas": [{"formula": "ErAuSb", "space_group": "P6_3/mmc", "share_of_atoms": 0.45, "formation_energy_eV_per_atom": -0.949, "structure_is_by_analogy": true}, {"formula": "Er3Au2Sb3", "space_group": "P6_3/mmc", "share_of_atoms": 0.4, "formation_energy_eV_per_atom": -1.047, "structure_is_by_analogy": true}, {"formula": "AuSb2", "space_group": "Pa-3", "share_of_atoms": 0.15, "formation_energy_eV_per_atom": -0.059, "structure_is_from": "the Materials Project"}], "energy_above_that_mixture_meV_per_atom": -44}, "notes_on_the_results": {"notes": ["The formation energy is relative to hcp Er (taken without spin, though weak 5d moments would lower it by about 20 meV per atom), fcc Au and rhombohedral Sb.", "The relaxed crystal is itself among the listed phases, one from the Materials Project, and the Materials Project or the COD lists a sample in its space group.", "No moments survive from a start with parallel spins.", "The band gap is indirect, from a point near k = (0.29, 0.29, 0) to Γ. At their nearest, the two edges' k-points lie 0.26 Å⁻¹ apart. The least direct gap lies at Γ. Here k is in the reciprocal axes of the conventional cell.", "In VASP's r²SCAN, the gap with spin–orbit coupling is 0.67 eV, against 0.78 eV without it. Its band edges weren't searched for again with spin–orbit coupling, so its gap with that may be too wide.", "Without spin–orbit coupling, a narrow gap in r²SCAN of a compound of Sb, Te, Hg or Tl can be too wide as well as too narrow."]}, "run_times": {"relaxation_and_ground_state": ["The learned potential PET-OMat, first guess at the structure, which DFT may not use (20 atoms): 8 s on 4 vCPUs (AMD EPYC).", "Our DFT code, r²SCAN single point, 3 runs (20 atoms): from 26 s (3×3×3 k-mesh, spin-polarised) to 41 s (128 k-points) on 4 vCPUs (AMD EPYC), summing to 93 s.", "Our DFT code, r²SCAN relaxation (20 atoms, 4×4×4 k-mesh, 4 steps): 16 s on 16 vCPUs (AMD EPYC).", "Our DFT code, r²SCAN single point with band energies, 2 runs (20 atoms, 4×4×4 k-mesh): 18 s (bands at 18 k-points) and 26 s (bands at 33 k-points) on 16 vCPUs (AMD EPYC)."]}}